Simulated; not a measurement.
{"formula": "Pd(NH3)4Cl2·4NH3", "space_group": "P2_1/c", "property": "relaxed structure and formation energy", "method": {"name": "r²SCAN+rVV10", "program": "dft", "known_error": "On molecular and organic crystals with hydrogen in our tests, none with a Hubbard U, it put 14 formation energies 0.1 eV per atom below their measured enthalpies, and made volumes 5% too small, on average. Its competing phases and elements may have used any of our builds. Put on one zero, their energies agreed within 0.13 meV per atom in nine of ten, but about one magnetic run in fifty ended in another state."}, "notes": ["The hull is built from a list of measured and predicted phases of these elements, in the same method. Most of those were relaxed by a learned potential and then loosely by DFT, which in a few left the potential's cell as it was.", "In our tests the cohesive energies of 22 transition metals missed by 0.4 eV per atom on average, and a compound carries its elements' errors in proportion.", "The formation energy leaves out zero-point energy, which matters with so much hydrogen, and in our tests those of compounds rich in N–H bonds lay 0.06 to 0.19 eV per atom below their measured enthalpies.", "The cohesive energy is relative to free atoms, and not to free molecules.", "A label such as N1 counts that element's sites, in the structure's order.", "Our list of phases has no other structure of this formula, so none was compared.", "In a crystal of molecules, the gap in r²SCAN+rVV10 was typically 35 to 45% narrower than by G₀W₀ in our tests."], "structure": {"cell": {"a": 7.618, "b": 10.022, "c": 10.541, "beta": 127}, "sites": [["Pd", "2a", 0, 0, 0], ["N", "4e", 0.1, 0.1629, 0.9402], ["N", "4e", 0.1813, 0.5769, 0.9589], ["N", "4e", 0.2612, 0.0209, 0.2343], ["N", "4e", 0.2895, 0.6795, 0.3062], ["H", "4e", 0.0229, 0.6088, 0.8977], ["H", "4e", 0.0321, 0.7181, 0.6516], ["H", "4e", 0.1924, 0.2254, 0.0355], ["H", "4e", 0.1945, 0.1363, 0.9053], ["H", "4e", 0.2036, 0.5042, 0.0346], ["H", "4e", 0.233, 0.517, 0.8123], ["H", "4e", 0.2779, 0.6549, 0.0273], ["H", "4e", 0.29, 0.5815, 0.281], ["H", "4e", 0.3047, 0.119, 0.2625], ["H", "4e", 0.3568, 0.6814, 0.4239], ["H", "4e", 0.3905, 0.5292, 0.7506], ["H", "4e", 0.3998, 0.7253, 0.2959], ["Cl", "4e", 0.38, 0.343, 0.2768]], "relaxed_in": "r²SCAN+rVV10", "before_relaxation": {"source": "a measured one from the Crystallography Open Database", "space_group": "P2_1/c", "cell": {"a": 7.686, "b": 10.15, "c": 10.531, "beta": 125.49}, "sites": [["Pd", "2a", 0, 0, 0], ["N", "4e", 0.0834, 0.1644, 0.9341], ["N", "4e", 0.1852, 0.5695, 0.9561], ["N", "4e", 0.2631, 0.0173, 0.2233], ["N", "4e", 0.3007, 0.6774, 0.3132], ["H", "4e", 0.045, 0.594, 0.906], ["H", "4e", 0.048, 0.706, 0.666], ["H", "4e", 0.143, 0.208, 0.001], ["H", "4e", 0.165, 0.145, 0.903], ["H", "4e", 0.224, 0.507, 0.041], ["H", "4e", 0.24, 0.521, 0.796], ["H", "4e", 0.266, 0.646, 0.017], ["H", "4e", 0.284, 0.575, 0.277], ["H", "4e", 0.297, 0.098, 0.246], ["H", "4e", 0.361, 0.685, 0.415], ["H", "4e", 0.365, 0.525, 0.729], ["H", "4e", 0.384, 0.682, 0.287], ["Cl", "4e", 0.3645, 0.3391, 0.27]]}}, "values": {"formation_energy_eV_per_atom": -0.468, "energy_above_hull_meV_per_atom": 0, "cohesive_energy_eV_per_atom": 3.37, "band_gap_eV": 3.73, "gap_is_direct": false, "least_direct_gap_eV": 3.74, "density_g_per_cm3": 1.62, "volume_Å3_per_atom": 9.18, "magnetic_order": "none", "dimensions_of_bonding": 0, "is_polar": false, "nearest_neighbours_Å": {"N–H": 1.02, "Pd–N": 2.05, "H–Cl": 2.3}, "neighbours": {"Pd": "4 N at 2.05 Å [PdN₄ square]", "N1 and N3": "3 H at 1.02 to 1.04 Å and 1 Pd at 2.05 Å", "N2 and N4": "3 H at 1.02 Å", "H1, H3, H4, H8, H9 and H11": "1 N at 1.02 Å, facing 1 Cl at 2.30 to 2.50 Å (N–H···Cl 158 to 172°)", "H2 and H6": "1 N at 1.04 Å, facing 1 N at 1.91 to 1.93 Å (N–H···N 173 to 177°)", "H5, H10 and H12": "1 N at 1.02 Å, facing 1 Cl at 2.52 to 2.61 Å (N–H···Cl 163 to 171°)", "H7": "1 N at 1.02 Å, facing 1 Cl at 2.85 Å (N–H···Cl 168°)", "Cl": "3 H (1 at 2.30, 1 at 2.32 and 1 at 2.35 Å)"}, "lowest_mixture_of_other_formulas": [{"formula": "NH3", "space_group": "P2_13", "share_of_atoms": 0.61, "formation_energy_eV_per_atom": -0.365, "structure_is_from": "the Materials Project"}, {"formula": "NH4Cl", "space_group": "P-43m", "share_of_atoms": 0.343, "formation_energy_eV_per_atom": -0.706, "structure_is_from": "the Materials Project"}, {"formula": "Pd", "share_of_atoms": 0.029}, {"formula": "N2", "space_group": "P4_2/mnm", "share_of_atoms": 0.019, "formation_energy_eV_per_atom": -0.047, "structure_is_from": "the Materials Project"}], "energy_above_that_mixture_meV_per_atom": -3}, "measured": ["The calculation began from the structure of COD 2239650 (Acta Crystallographica E, 2014, doi:10.1107/S1600536814012355).", "Measured: volume 9.56 Å³/atom (123 K, diffraction)."], "notes_on_the_results": {"notes": ["DFT reaches this structure both by itself and after a learned potential has taken the relaxation's first steps. No distortion of lower symmetry was looked for, except any that an order of spins or orbitals brings, so the crystal may be unstable against one.", "The strongest bonds, judged by their lengths, form separate PdN₄H₁₂ and NH₃ groups and single Cl atoms, and the shortest contact between those is N–H at 1.91 Å. Between atoms other than H it is N–N at 2.94 Å.", "The formation energy is relative to fcc Pd (ferromagnetic in r²SCAN+rVV10, unlike the real metal; the moments lower that metal by about 10 meV per Pd atom), N₂ molecules, H₂ molecules and Cl₂ molecules.", "The relaxed crystal is itself among the listed phases, and the Materials Project or the COD lists a sample in its space group.", "No moments survive from a start with parallel spins.", "The band gap is indirect, from Γ to a point near k = (0.38, 0, −0.37). The least direct gap lies at Γ. Here k is in the reciprocal axes of the conventional cell."]}, "run_times": {"relaxation_and_ground_state": ["The learned potential PET-MAD, first guess at the structure, which DFT may not use (70 atoms): 25 s on 4 vCPUs (Intel Xeon).", "r²SCAN+rVV10 single point, 2 runs (70 atoms, 16 k-points, spin-polarised): 13 to 15 s each on 16 vCPUs.", "r²SCAN+rVV10 relaxation, 4 runs (70 atoms): from 12 s (12 k-points, 7 steps) to 19 s (60 k-points, 2 steps) on 16 vCPUs (AMD EPYC), summing to 64 s.", "r²SCAN+rVV10 single point with band energies, 2 runs (70 atoms, 16 k-points): 10 s (bands at 16 k-points) and 48 s (bands at 69 k-points) on 16 vCPUs.", "Together these used 42 vCPU-minutes."]}}